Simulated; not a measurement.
{"formula": "Sc4P3S", "space_group": "Cmmm", "property": "orbital make-up of the electronic states", "method": {"name": "r²SCAN, with Löwdin's projections of the states", "program": "our DFT code", "known_error": "In our tests on 61 crystals, our DFT code and VASP agreed within 0.05 eV on a centre and 1 point on a share nine times in ten, but another choice of orbitals often changes a share by 10 to 60% of itself, and typically moves a centre by 0.1 eV, or by 0.3 for an early metal's d and 0.7 for a metal's p."}, "notes": ["Our DFT code projects the states on free atoms' orbitals, made orthogonal by Löwdin's method, and our own script averages over energy, so counts and shares are approximate.", "A shell's centre is the mean energy of the middle 80% of its filled states, over all its element's atoms, and its marks are the means around their 10% and 90% points. Its count includes its share of the bonds, so a formally empty shell has one too.", "Energies are from the Fermi level, and states are counted down to −17 eV. A shell may have gaps between its marks, so its centre is a mean and needn't be a level. Weight in a distant band can pull a mark far out, and the centre too.", "Densities of states are of both spins, and are converged to about 5%, except beside narrow peaks and in dips. Those at the Fermi level are averaged over about 0.1 eV, so beside a steep edge they take in its tail.", "The rest of the states lies in shells that aren't named, such as most elements' outer s, or in no orbital, as between the atoms. Most metals' empty p shells aren't projected on, so their neighbours' counts and shares take in part of that weight.", "The d shell of Sc is wide enough to take in part of the neighbours' states, so its weight in the filled states and at the Fermi level can be too high."], "values": {"filled_shells": {"Sc 3d": {"electrons_per_atom": 1.8, "centre_eV": -3.38, "lower_mark_eV": null, "upper_mark_eV": -1.0}, "P 3p": {"electrons_per_atom": 4.1, "centre_eV": -3.25, "lower_mark_eV": -5.0, "upper_mark_eV": -2.0}, "S 3p": {"electrons_per_atom": 4.8, "centre_eV": -5.01, "lower_mark_eV": -5.9, "upper_mark_eV": -3.3}}, "states_at_the_fermi_level_per_eV_per_atom": 0.22, "mean_states_per_eV_per_atom_in_ranges_from_the_fermi_level": {"−1.5 to 0 eV": 0.12, "−0.3 to 0 eV": 0.19, "0 to 0.3 eV": 0.28, "0 to 1.5 eV": 0.53}, "shares_at_the_fermi_level_percent": {"Sc 3d": 81, "P 3p": 10, "S 3p": 3, "the rest": 7}, "states_at_the_fermi_level_per_eV_per_atom_of_its_element": {"Sc 3d": 0.35, "P 3p": 0.06, "S 3p": 0.044}}, "structure": {"cell": {"a": 7.488, "b": 10.579, "c": 3.741}, "sites": [["Sc", "4g", 0.2553, 0, 0], ["Sc", "4j", 0, 0.252, 0.5], ["P", "2c", 0.5, 0, 0.5], ["P", "4e", 0.25, 0.25, 0], ["S", "2d", 0, 0, 0.5]], "relaxed_in": "r²SCAN", "starting_structure": "a calculated one from the Alexandria database"}, "ground_state": {"method": "r²SCAN", "program": "our DFT code", "energy_above_hull_meV_per_atom": 2, "magnetic_order": "none"}, "notes_on_the_results": {"notes": ["Part of Sc 3d lies far down, among the s bands, which pull its lower mark down to −8.4 eV, so that isn't given as a value.", "Within 1.5 eV of the Fermi level the density of states, per eV and atom and averaged over about 0.1 eV, is highest (1.01) at the upper end of that range. Within 1.5 eV of the Fermi level it is lowest (0.063) at −0.95 eV."]}, "run_times": {"this_property": ["Our DFT code, r²SCAN single point with density of states (8 atoms, 360 k-points, 2,178-point k-mesh for the density of states): 34 s on 16 vCPUs (Intel Xeon)."]}}